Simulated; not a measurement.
{"formula": "Sr3Ga3TaSi2O14", "space_group": "P321", "property": "elastic stiffness", "method": {"name": "r²SCAN, from the stresses under strains of about 1% with the atoms relaxed, at 0 K", "program": "dft", "known_error": "In our tests of r²SCAN on semiconductors and insulators without moments, the bulk modulus was typically 6% from the measured one (167 crystals), and the shear modulus 4%, mostly too high (57)."}, "notes": ["The constants are the independent ones, in Voigt's notation, with x along a and y in the plane of a and b.", "The first three moduli are a polycrystal's, as Hill's means of Reuss's and Voigt's bounds, and they give the sound speeds and the Debye temperature. The hydrostatic bulk modulus is a single crystal's, in the limit of zero pressure. The minimum conductivity is Cahill's estimate of what vibrations alone would carry in the same solid fully disordered, at high temperature, and isn't the crystal's.", "An elastically stable crystal can still have unstable vibrations.", "The values leave out spin–orbit coupling.", "The remaining notes are on the crystal's structure and ground state.", "In a wide-gap oxide of Ti, V, Nb, Ta, Mo or W, the gap in r²SCAN is typically 0 to 15% below the measured edge of absorption, by our tests."], "structure": {"cell": {"a": 8.305, "c": 5.079}, "sites": [["Sr", "3e", 0.4282, 0, 0], ["Ga", "3f", 0.7457, 0, 0.5], ["Ta", "1a", 0, 0, 0], ["Si", "2d", "1/3", "2/3", 0.5357], ["O", "2d", "1/3", "2/3", 0.2214], ["O", "6g", 0.0949, 0.2218, 0.2311], ["O", "6g", 0.167, 0.6927, 0.6692]], "relaxed_in": "r²SCAN", "starting_structure": "a measured one from the Crystallography Open Database"}, "values": {"bulk_modulus_GPa": 106, "shear_modulus_GPa": 50.7, "young_modulus_GPa": 131, "poisson_ratio": 0.29, "elastically_stable": true, "elastic_constants_GPa": {"C11": 159, "C12": 68.1, "C13": 76.0, "C33": 202, "C44": 55.3, "C14": 3.1}, "density_g_per_cm3": 5.11, "hydrostatic_bulk_modulus_GPa": 105, "bulk_modulus_bounds_GPa": [105, 107], "shear_modulus_bounds_GPa": [50.3, 51.1], "universal_anisotropy_index": 0.09, "bulk_over_shear_modulus": 2.08, "young_moduli_along_x_y_z_GPa": [118, 118, 151], "linear_compressibilities_along_x_y_z_per_TPa": [3.68, 3.68, 2.19], "longitudinal_sound_speed_km_per_s": 5.82, "transverse_sound_speed_km_per_s": 3.15, "mean_sound_speed_km_per_s": 3.52, "debye_temperature_K": 443, "minimum_lattice_thermal_conductivity_W_per_m_K": 1.2}, "measured": ["Measured: density 5.12 g/cm³ (langasite type, single crystal, 298 K)."], "ground_state": {"method": "r²SCAN", "program": "dft", "energy_above_hull_meV_per_atom": 0, "magnetic_order": "none"}, "run_times": {"this_property": ["r²SCAN relaxation in a fixed cell for the elastic constants, 5 runs (23 atoms, 72 k-points): from 7 s (1 step) to 2.5 min (9 steps) on 16 vCPUs, summing to 6.1 min."]}}